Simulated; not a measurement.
{"formula": "LiBC4N4", "space_group": "P-43m", "property": "vacancy", "of": {"defect": "B vacancy", "charge": 0}, "method": {"name": "r²SCAN supercell, relaxed in a fixed cell", "program": "dft", "known_error": "In 25 pure metals the vacancy's energy was 0.3 eV from the measured one on average and up to 1.1 eV off, and five vacancies other than O's in compounds with a gap were 0.2 to 1.1 eV too low; no alloy or metallic compound was checked, and of magnetic compounds only two oxides, whose O vacancies were 0.3 and 0.9 eV too high."}, "notes": ["It is in a supercell of 80 atoms that repeats every 11.0 Å.", "In the compound the chemical potential of B is at most its element's, and wherever it is lower, the vacancy costs less by as much.", "Only the neutral defect was calculated, though in a crystal with a gap a charged one may cost less.", "The remaining notes are on the crystal's structure and ground state.", "The gap in r²SCAN is typically 20 to 30% too narrow, by our tests."], "structure": {"cell": {"a": 5.491}, "sites": [["Li", "1a", 0, 0, 0], ["B", "1b", 0.5, 0.5, 0.5], ["C", "4e", 0.3334, 0.3334, 0.3334], ["N", "4e", 0.2125, 0.2125, 0.2125]], "relaxed_in": "r²SCAN", "starting_structure": "a measured one from the Crystallography Open Database"}, "values": {"formation_energy_with_its_atom_put_in_its_element_eV": 4.36, "the_same_with_no_atom_moved_eV": 11.18, "element_as": "α-rhombohedral B (space group R-3m)", "change_of_net_moment_muB": 1.0}, "ground_state": {"method": "r²SCAN", "program": "dft", "energy_above_hull_meV_per_atom": 442, "magnetic_order": "none"}, "notes_on_the_results": {"notes": ["Relaxing moves the nearest atoms: 4 C by 0.06 Å outwards. That counts only the distance from the site, and the whole move is up to 0.85 Å. The distances that shorten by 0.4 Å or more, to under 3.6 Å, are 2 C–C from 2.59 to 1.36 Å, 4 C–N from 3.59 to 2.53 Å, 8 C–C from 4.09 to 3.42 Å and 8 C–N from 3.95 to 3.39 Å.", "The crystal's gap in r²SCAN is 6.87 eV, and the vacancy leaves 3.0 electrons in it, about 0.5 eV above the valence band, and 1.0 electrons in it, about 5.1 eV above the valence band, and 6.0 empty states in it, about 5.9 eV above the valence band, and 1.0 empty states in it, about 6.6 eV above the valence band. Further filled levels lie up to about 0.3 eV above the valence band.", "A learned potential (PET-OMat) gave DFT its first guess. It also pushed the atoms around this vacancy to look for other minima, and the lowest that it reached in that way led DFT to the form that counts. Such a search can miss a still lower one. Also relaxed: the same site from the undistorted crystal, 5.72 eV higher (its largest move is C's 0.55 Å, its shortest new contact is C–C at 1.69 Å and its highest filled level lies about 2.3 eV above the valence band)."]}, "run_times": {"this_property": ["The learned potential PET-OMat, relaxations of a supercell with a vacancy (79 atoms, 1 defect position): 3.1 min on 16 vCPUs (Intel Xeon).", "r²SCAN relaxation in a fixed cell, 5 runs (4 k-points): from 10 s (80 atoms, 5 steps) to 26 s (79 atoms, spin-polarised, 4 steps) on 16 vCPUs, summing to 93 s.", "r²SCAN single point, 5 runs (79 atoms, spin-polarised): from 10 s (4 k-points) to 74 s (3×3×3 k-mesh) on 16 vCPUs, summing to 2.3 min.", "r²SCAN single point, 5 runs: from 7 s (10 atoms, 32 k-points) to 60 s (79 atoms, 4 k-points, spin-polarised) on 4 vCPUs, summing to 2.4 min.", "Together these used 2.0 vCPU-hours.", "Its runs, timed or not, include those on the perfect crystal, but not any shared ones behind its element's energy."]}}